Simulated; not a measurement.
{"conductor": "TiSi2 (C54)", "space_group": "Fddd", "boundary": "(113) twin boundary", "disorientation_deg": 69, "guest": "Mg in place of Ti", "series": ["The resistance that guests add to the (113) twin boundary of TiSi2 (C54)", "The resistance that Mg adds to conductors' grain boundaries"], "method": "Landauer transmission at zero bias between two semi-infinite perfect crystals, from plane-wave PAW DFT in our DFT code, in r²SCAN, PBEsol and LAK (the meta-GGA of Lebeda, Aschebrock and Kümmel), all on one structure. The junction's potential comes from a slab of 128 atoms, with about 15 Å or more of each crystal, k-points that span 38 Å or more, a Gaussian smearing of 0.1 eV and no search for lower electronic states. Each crystal's potential comes from a bulk run of its own. The plane waves fade out smoothly around 360 eV in r²SCAN, 330 eV in PBEsol and 570 eV in LAK. The conductance per area, G, is averaged over the electrons' energies at 300 K, with the atoms at rest, and is summed over 878 inequivalent k-points in r²SCAN, which the program refined. With G₁ and G₂ the perfect crystals' ballistic conductances, the specific resistance is 1/G − (1/G₁ + 1/G₂)/2, a formula that takes the arriving electrons' directions to be randomised. 1 fΩ m² is 10⁻¹⁵ Ω m². Those sizes and methods are of the cell with 2.79 guests per nm². The clean boundary has the same cutoffs, in its own repeat.", "structure_found_by": "The clean boundary is flat, ordered and at 0 K. 7,218 trials on interatomic potentials, ranked by the learned potential PET-MAD, proposed its forms, at the crystal's own composition. r²SCAN relaxed the best in a periodic bicrystal, whose boundaries are about 14 Å apart, and this is the lowest that ended soundly, or the simplest that ties with it. It was then set between two perfect crystals at r²SCAN's lattice, which were held at the offset of that bicrystal's grains, and r²SCAN relaxed the 20 Å between them again, in a slab with about 7 Å or more of each. At 1.4 guests per nm², a learned potential proposed the guest's sites, r²SCAN relaxed 6 of them, and the lowest sound one was taken. Each denser cell starts from that site in a smaller repeat, with no new search, so it needn't be the lowest form at its coverage, and whether it would form wasn't calculated. Every cell was relaxed as a bicrystal with guests at one of its two boundaries, whose grains could part and slide, and then between perfect crystals as the clean one was. The guests are an ordered array, and not a random one. The dilute guest had no moment over 0.1 μB, so no cell has spin.", "tests": "On 15 ordered grain boundaries in 11 conductors, 25 Å of each crystal in the slab changed the resistance by at most 0.5%. Relaxing a region about 10 Å thicker around each of those boundaries changed its resistance by at most 2%. As a second code, SIESTA with TBtrans repeated 200 of our smaller ordered boundaries in PBEsol, on the same structures and by the same formula. Of those, 95 had a guest, and 183 were drawn at random. It gave no result on 2 more. Our DFT code's whole resistance differed from SIESTA's by a median 1.3%, and by at most 20%. In seven null tests, in which the guest was the host's own atom in a shaken supercell, the resistance came within 1.5% of the clean boundary's, and our margin for a real change is twice that. Without the refined run, what the guests add in the main method moved by a median 0.2% of the clean boundary's resistance, and by at most 3%, in 51 cells of 19 cases. A null test at copper's coherent twin was then 3.6% off, so without that run the margin is 7% at a boundary that reflects under a tenth.", "lab_check": "We found no usable measurement of what a known amount of an impurity adds to a boundary's resistance. On elemental metals' clean boundaries this method missed its lab check, as in earlier studies, since real polycrystals resisted up to several times as much.", "the_dilute_site": {"about": "In r²SCAN, PBEsol and RPBE, on r²SCAN's structures, scaled to each method's lattice, at a fixed length and at 0 K. A negative energy favours the boundary over the guest's lowest such site in the bulk. In 20 tests, twice the area moved such an energy by about 0.04 eV on average (3 to 6% of the mean size), and by 0.2 eV at most. The lab check above isn't of these energies.", "sort": "in place of Ti", "distance_from_the_boundary's_plane_A": 1.1, "segregation_energy_eV": {"r²SCAN": -1.37, "PBEsol": -1.33, "RPBE": -1.24}}, "by_coverage": [{"guests_per_nm2": 1.4, "guests'_spacing_along_their_rows_and_between_those_A": [8.3, 8.6], "doubts": ["Some of these results are doubtful; see the notes after them."], "results": {"r²SCAN": {"specific_resistance_fOhm_m2": 2.06, "conductance_per_fOhm_m2": 0.2686, "perfect_crystal's_ballistic_conductance_per_fOhm_m2": 0.601, "percent_of_channels_reflected": 55.3, "program's_estimate_of_the_k_sum's_error_in_the_conductance_percent": 0.7}, "PBEsol": {"specific_resistance_fOhm_m2": 2.05, "conductance_per_fOhm_m2": 0.2693, "perfect_crystal's_ballistic_conductance_per_fOhm_m2": 0.6, "percent_of_channels_reflected": 55.1, "program's_estimate_of_the_k_sum's_error_in_the_conductance_percent": 0.7}, "LAK": {"specific_resistance_fOhm_m2": 2.03, "conductance_per_fOhm_m2": 0.2717, "perfect_crystal's_ballistic_conductance_per_fOhm_m2": 0.604, "percent_of_channels_reflected": 55.0, "program's_estimate_of_the_k_sum's_error_in_the_conductance_percent": 0.7}}, "clean_boundary's_specific_resistance_fOhm_m2": {"r²SCAN": 1.67, "PBEsol": 1.66, "LAK": 1.66}, "added_resistance_fOhm_m2": {"r²SCAN": 0.39, "PBEsol": 0.39, "LAK": 0.37}, "added_as_percent_of_the_clean": {"r²SCAN": 23, "PBEsol": 24, "LAK": 22}, "agreement": "All 3 methods with a value have it raise the resistance, by 22% to 24%.", "in_r²SCAN": {"guest's_neighbours_within_1.25_times_its_shortest_bonds_A": {"Si": [2.6, 2.68, 2.7, 2.76, 2.77, 2.78, 2.85, 3.04], "Ti": [3.15, 3.22, 3.26]}, "widening_over_the_clean_boundary_A": 0.06, "grains'_slide_from_the_start_A": 0.03, "largest_change_in_a_distance_under_3.5_A_from_the_start_A": 0.04, "guest's_Bader_charge_e": 1.59}, "notes_on_the_results": {"doubts": ["In r²SCAN and PBEsol and LAK this cell or the clean one lacks the second, refined self-consistent run, so their difference is less sure."]}}, {"guests_per_nm2": 2.79, "guests'_spacing_along_their_rows_and_between_those_A": [4.8, 7.5], "doubts": ["Some of these results are doubtful; see the notes after them."], "results": {"r²SCAN": {"specific_resistance_fOhm_m2": 2.24, "conductance_per_fOhm_m2": 0.2559, "perfect_crystal's_ballistic_conductance_per_fOhm_m2": 0.6, "percent_of_channels_reflected": 57.4, "program's_estimate_of_the_k_sum's_error_in_the_conductance_percent": 0.7}, "PBEsol": {"specific_resistance_fOhm_m2": 2.22, "conductance_per_fOhm_m2": 0.257, "perfect_crystal's_ballistic_conductance_per_fOhm_m2": 0.6, "percent_of_channels_reflected": 57.2, "program's_estimate_of_the_k_sum's_error_in_the_conductance_percent": 0.7}, "LAK": {"specific_resistance_fOhm_m2": 2.21, "conductance_per_fOhm_m2": 0.2588, "perfect_crystal's_ballistic_conductance_per_fOhm_m2": 0.604, "percent_of_channels_reflected": 57.2, "program's_estimate_of_the_k_sum's_error_in_the_conductance_percent": 0.7}}, "clean_boundary's_specific_resistance_fOhm_m2": {"r²SCAN": 1.67, "PBEsol": 1.66, "LAK": 1.66}, "added_resistance_fOhm_m2": {"r²SCAN": 0.57, "PBEsol": 0.57, "LAK": 0.55}, "added_as_percent_of_the_clean": {"r²SCAN": 34, "PBEsol": 34, "LAK": 33}, "agreement": "All 3 methods with a value have it raise the resistance, by 33% to 34%.", "in_r²SCAN": {"guest's_neighbours_within_1.25_times_its_shortest_bonds_A": {"Si": [2.67, 2.73, 2.77, 2.83, 2.83, 3.03, 3.07, 3.12, 3.13], "Ti": [2.93, 3.01, 3.25]}, "widening_over_the_clean_boundary_A": 0.12, "grains'_slide_from_the_start_A": 0.14, "largest_change_in_a_distance_under_3.5_A_from_the_start_A": 0.81, "guest's_Bader_charge_e": 1.57}, "notes_on_the_results": {"doubts": ["From its start at the searched site the grains slid by 0.1 Å, and neighbours' distances changed by up to 0.8 Å. So the boundary has changed its form, and the added resistance includes that.", "In r²SCAN and PBEsol and LAK this cell or the clean one lacks the second, refined self-consistent run, so their difference is less sure."]}}], "the_boundary": {"about": "In r²SCAN, for the clean boundary in the periodic bicrystal. A bond joins unlike atoms within 3.47 Å. An atom is disturbed if its neighbours lie, as a root mean square, over a tenth of the shortest bond from their places in either grain.", "lattice_constants_A": [4.779, 8.228, 8.521], "energy_J_m2": 1.369, "excess_volume_A3_per_A2": 0.21, "repeat's_area_A2": 35.8, "the_boundary's_plane_is": "no mirror or glide plane", "disturbed_atoms_per_nm2": 33.5, "net_bonds_missing_per_nm2": 5.6, "shortest_distances_A": {"bicrystal": {"Si–Si": 2.27, "Si–Ti": 2.44, "Ti–Ti": 3.12}, "bulk": {"Si–Si": 2.52, "Si–Ti": 2.55, "Ti–Ti": 3.19}}}, "structure_at_2.79_guests_per_nm2": {"guest's_place_among_the_atoms_between_counted_from_0": 23, "repeat_in_the_plane_A": [[4.7576, 0.0, 0.0], [-1.1574, 7.5218, 0.0]], "lower_crystal": {"fills_the_heights_below_A": 4.001, "vectors_A": [[-4.7576, 0.0, 0.0], [1.1574, -7.5218, 0.0], [-2.3574, 3.4055, 2.3408]], "atoms_A": [["Ti", 4.779, 3.451, 8.975], ["Ti", 5.957, 2.955, 6.049], ["Si", 8.292, 1.906, 2.742], ["Si", 5.98, 3.012, 3.503], ["Si", 8.359, 1.806, 5.259], ["Si", 3.556, 4.104, 6.839]]}, "atoms_between_A": [["Ti", 3.578, 4.164, 4.293], ["Si", 1.156, 0.695, 4.497], ["Si", 1.176, 5.311, 5.077], ["Si", 3.598, 1.804, 5.245], ["Si", 3.625, 6.417, 5.847], ["Ti", 1.2, 2.955, 6.044], ["Ti", 2.382, 0.043, 6.631], ["Si", 3.551, 4.105, 6.835], ["Si", -0.023, 1.182, 7.404], ["Si", 1.235, 5.211, 7.594], ["Si", 2.428, 2.286, 8.168], ["Ti", 3.611, 6.353, 8.409], ["Ti", 0.011, 3.458, 8.971], ["Si", 1.201, 7.494, 9.178], ["Si", 2.381, 4.58, 9.722], ["Si", 0.044, 1.089, 9.892], ["Si", 0.08, 5.706, 10.606], ["Ti", 2.398, 2.239, 10.72], ["Ti", 2.431, 6.832, 11.335], ["Si", -0.021, 3.401, 11.519], ["Si", 1.201, 0.375, 11.998], ["Si", 2.155, 4.425, 12.195], ["Si", 3.783, 1.546, 12.669], ["Mg", -0.689, 5.666, 13.578], ["Ti", 1.301, 2.517, 13.779], ["Si", 1.629, 7.075, 13.878], ["Si", 3.847, 1.505, 14.958], ["Si", 1.477, 4.768, 15.055], ["Si", 1.217, 0.336, 15.537], ["Ti", 3.813, 3.807, 15.831], ["Ti", 2.624, 6.713, 16.294], ["Si", 1.471, 2.617, 16.493], ["Si", 0.241, 5.606, 17.087], ["Si", 3.718, 1.541, 17.392], ["Si", 2.571, 4.459, 17.907], ["Ti", 1.393, 0.43, 18.085], ["Ti", 0.217, 3.326, 18.657], ["Si", 2.64, 6.771, 18.869], ["Si", 2.596, 2.177, 19.506], ["Si", 0.183, 5.68, 19.638], ["Si", 0.161, 1.065, 20.226], ["Ti", 2.586, 4.541, 20.438], ["Ti", 1.41, 7.44, 21.013], ["Si", 0.233, 3.379, 21.215], ["Si", -0.943, 6.293, 21.808], ["Si", 2.54, 2.273, 21.995], ["Si", 1.365, 5.182, 22.567], ["Ti", 0.188, 1.128, 22.766], ["Ti", 3.767, 4.037, 23.354], ["Si", 1.431, 7.501, 23.561], ["Si", 1.405, 2.888, 24.152], ["Si", 3.743, 6.396, 24.32]], "upper_crystal": {"fills_the_heights_above_A": 24.614, "vectors_A": [[4.7576, 0.0, 0.0], [-1.1574, 7.5218, 0.0], [2.3574, -3.4055, 2.3408]], "atoms_A": [["Ti", -0.991, 4.037, 23.356], ["Ti", -2.17, 4.533, 20.43], ["Si", -4.505, 5.582, 17.124], ["Si", -2.192, 4.476, 17.884], ["Si", -4.571, 5.682, 19.64], ["Si", 0.231, 3.384, 21.22]]}}, "run_times": ["r²SCAN relaxation between two leads, in our DFT code (88 atoms): 13 s on one H200.", "r²SCAN relaxation of a bicrystal and its third vector, in our DFT code, 2 runs (144 atoms): 80 to 223 s each on 32 vCPUs (AMD EPYC, AMD EPYC 9755).", "r²SCAN relaxation between two leads, in our DFT code, 2 runs (88 to 176 atoms): 62 to 179 s each on 32 vCPUs (AMD EPYC).", "r²SCAN transmission in our DFT code, 3 runs (128 to 256 atoms): 1,274 to 5,148 s each on 32 vCPUs (AMD EPYC, AMD EPYC 9755, Intel Xeon).", "PBEsol transmission in our DFT code, 3 runs (128 to 256 atoms): 968 to 2,594 s each on 32 vCPUs (AMD EPYC, AMD EPYC 9755).", "LAK transmission in our DFT code, 3 runs (128 to 256 atoms): 1,509 to 4,569 s each on 32 vCPUs (AMD EPYC, Intel Xeon).", "r²SCAN relaxation of a bicrystal and its third vector, in our DFT code, 2 runs (72 atoms): 75 to 189 s each on 16 vCPUs (Intel Xeon, Intel Xeon 6975P-C)."]}